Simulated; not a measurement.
{"formula": "HfPtAu2", "space_group": "Pmmn", "property": "Bader charges", "method": {"name": "r²SCAN, with Bader's analysis of the density", "program": "our DFT code", "known_error": "In our tests on over 100 crystals, our DFT code's and VASP's mean charges of an element differed by 0.01 e in the median, and by about 0.3 e at most, in perchlorates, where our DFT code's match a calculation with all the electrons."}, "notes": ["A Bader charge is not an oxidation state: in a salt it's usually smaller, and in an alloy it also counts how the atoms share the space.", "Our own script averages the atoms' charges, and gives any maximum of the density on a bond between two like atoms of a non-metal or metalloid to those atoms.", "Electrons between the atoms, as in an electride, count as an atom's unless the density has a maximum there.", "The values leave out spin–orbit coupling."], "values": {"mean_charges_e": {"Hf": 1.98, "Pt": -0.9, "Au": -0.54}, "mean_basin_volumes_Å3": {"Hf": 12.2, "Pt": 19.7, "Au": 18.8}}, "structure": {"origin_choice": 2, "cell": {"a": 4.838, "b": 5.648, "c": 5.084}, "sites": [["Hf", "2a", 0.25, 0.25, 0.1372], ["Pt", "2b", 0.25, 0.75, 0.137], ["Au", "4e", 0.25, 0.5026, 0.6462]], "relaxed_in": "r²SCAN", "starting_structure": "a calculated one from the Alexandria database"}, "ground_state": {"method": "r²SCAN", "program": "our DFT code", "energy_above_hull_meV_per_atom": 21, "magnetic_order": "none"}, "run_times": {"this_property": ["Our DFT code, r²SCAN single point with Bader charges (8 atoms, 600 k-points): 40 s on 4 vCPUs (AMD EPYC)."]}}